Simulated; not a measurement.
{"molecule": "Hf(NMe2)2(OiPr)", "what": "How bis(dimethylamido)(isopropoxo)hafnium ionises, takes up an electron and breaks into ions, in the gas", "formula": "C7H19HfN2O", "ligands": {"NMe2": "dimethylamido", "OiPr": "isopropoxo"}, "about": "Each species is calculated as one molecule in vacuum, in its lowest form found. Molecules are chosen to fill series, and some have never been made.", "series": ["The ions of Hf(NMe2)2X, in the gas", "The ions of Hf(NMe2)ₙ(OiPr), in the gas", "The ions of Hf(NMe2)₃₋ₙ(OiPr)ₙ, in the gas", "Ions by the loss of NMe2 from Hf(NMe2)2X, in the gas", "Ions by the loss of X from Hf(NMe2)2X, in the gas", "Ions by the loss of OiPr from Hf(NMe2)ₙ(OiPr), in the gas"], "method": {"program": "PySCF 2.15.1, with density fitting. Our own code converges most of its orbitals, by direct minimisation, moves the atoms, and does some of its sums in a faster order.", "structures": "Relaxed in ωB97X-D3(BJ) and def2-TZVP (def2-SVP on C and H past 12 atoms), with core potentials beyond Kr, and with diffuse s and p functions for an anion. Differences of its forces gave the harmonic vibrations. Hirshfeld's charges and spins rest on spherical, spin-restricted Hartree–Fock atoms in their ground configurations, with fractional fillings.", "search": "A neutral's shapes, conformers and spins were searched with the learned potential OrbMol-v2, and then with DFT. Each ion was relaxed in its likely spins, first in def2-SVP, from the neutral's structure, from forms that the potential proposed and, with up to 8 atoms, from stretched and bent ones. NMe2⁺ also started with a hydrogen moved on to the radical's N, O or S. An ion is given in the lowest form that any start reached, even if its bonds changed. Other isomers weren't searched for, and may lie lower.", "energies": "Differences of single points on those structures, with all electrons and scalar relativity (X2C), in x2c-TZVPPall with diffuse s, p and d functions (on H, x2c-TZVPall with a diffuse s). Each electronic state is the lowest found in ωB97X-D3(BJ), and the other methods start from it. Open shells are unrestricted, and so is a singlet where that was found to lower it. The main method is ωB97M-V, whose VV10 term is added after convergence, and B2GP-PLYP is a double hybrid. Each species has the spin that is lowest in ωB97M-V, unless all three other functionals put another lower. PBE0, and r²SCAN more so, tend to spread a hole or an extra electron too widely, which makes such ions too stable. An anion counts only if it holds its electron, in ωB97M-V and at its own structure, since the energy of one that doesn't depends on the basis.", "shared_terms": "Every method's value includes the same spin–orbit shift, from two-component X2C with Boettger's screening, in a split-valence basis, with 30% exact and 70% non-collinear Slater exchange, whose spin part is scaled where a transition metal's spin would otherwise change. In tests that scaling itself lowered a state by up to 0.14 eV (2% of an ionisation energy), and which states had it isn't recorded. The shift can also miss much of a degenerate level's lowering, which matters most in small radicals of heavy metals. Adiabatic values and thresholds are for 0 K, with the same unscaled zero-point energies. Vertical ones have none. An affinity is positive where the anion lies below the neutral.", "neutrals_whose_search_was_refined_in_PBE0-D3(BJ)_in_dft": ["Hf(NMe2)2(OiPr)", "NMe2", "Hf(NMe2)2", "OiPr"]}, "checks_against_measurements": ["On 24 measured vertical ionisation energies of transition metals' compounds (d⁰ and d¹⁰ halides and oxides, metallocenes and two carbonyls), ωB97M-V is off by a mean of 0.22 eV (2.3%), which passes the limit of 5% that was set beforehand, as do its trends. It had no case like this one, so this counts as unchecked.", "On 23 measured adiabatic ionisation energies of transition metals' compounds (small oxides, carbonyls, Cp compounds and three monofluorides), ωB97M-V is off by a mean of 0.22 eV (2.9%), which passes the limit of 5% that was set beforehand, as do its trends. It had no case like this one, so this counts as unchecked.", "On 36 measured adiabatic electron affinities of transition metals' compounds (mostly oxides and carbonyls, with only two halides), ωB97M-V is off by a mean of 0.20 eV (9.8%), which passes the limit of 12% that was set beforehand, as do its trends. It had no case like this one, so this counts as unchecked.", "On 14 measured vertical detachment energies (two thirds of them of metal halides' closed-shell anions), ωB97M-V is off by a mean of 0.13 eV (2.7%), but that is too few to judge. It gave no value for 1 more. Its mean signed error is -2.0%, and its largest is 0.22 eV. Its differences between related molecules are 17% off, and 5 of the 5 that are clearly not zero have the right sign. The other methods' mean errors are PBE0-D3(BJ) 11.1% on 14, r²SCAN-D4 15.0% on 14, B2GP-PLYP-D3(BJ) 5.4% on 14, CCSD(T) 1.2% on 14.", "On 16 measured thresholds of dissociative ionisation (of halomethanes, three hydrides and three carbonyls), ωB97M-V is off by a mean of 0.25 eV (2.1%), which passes the limit of 3% that was set beforehand, as do its trends. It had no case like this one, so this counts as unchecked.", "Vertical affinities and the other thresholds have no check of their own."], "check_of_the_search": "120 of these molecules, of up to 25 atoms, were drawn at random and calculated again from other starts, with twice the search. Of 63 main-group ones, 59 kept their ionisation energies and adiabatic affinity within 0.05 eV (about 0.5% of an ionisation energy), and in 1 a value changed by over 0.2 eV or only one search found the ion. Of 57 with a transition metal, 54 kept their ionisation energies and adiabatic affinity within 0.05 eV (about 0.5% of an ionisation energy), and in none a value changed by over 0.2 eV or only one search found the ion.", "check_in_a_second_code": "Psi4 1.11 repeated ωB97M-V's single points for 56 small molecules drawn at random, from its own first guess and with no search for the electronic state. Of 99 adiabatic ionisation energies and affinities, 88 agree within 0.02 eV (about 0.2% of an ionisation energy, or 1% of an affinity), and 9 differ by over 0.1 eV. In 8 of those Psi4's total energies are the higher, as they would be if it stopped in a higher state. The median difference is 0.3 meV. ", "ionisation": {"vertical_ionisation_energy": {"eV": {"ωB97M-V": 5.63, "PBE0-D3(BJ)": 5.65, "r²SCAN-D4": 5.73, "B2GP-PLYP-D3(BJ)": 5.56}, "agreement": "They agree on its sign, and span 0.17 eV (3% of ωB97M-V's).", "of_which_eV": {"spin–orbit": 0.0}}, "adiabatic_ionisation_energy": {"eV": {"ωB97M-V": 5.38, "PBE0-D3(BJ)": 5.39, "r²SCAN-D4": 5.4, "B2GP-PLYP-D3(BJ)": 5.31}, "agreement": "They agree on its sign, and span 0.09 eV (2% of ωB97M-V's).", "of_which_eV": {"zero-point": 0.07, "spin–orbit": -0.05}}, "the_ion's_relaxation_from_the_neutral's_structure_in_ωB97M-V_eV": -0.27, "the_orbital_that_is_emptied_in_ωB97M-V": {"percent_on": {"Hf 5d": 58, "Hf 6s": 36}, "rms_radius_Å": 1.8, "without_that_electron_it_is_a": "singlet"}}, "attachment": {"vertical_electron_affinity": {"eV": {"ωB97M-V": 0.08, "PBE0-D3(BJ)": 0.07, "r²SCAN-D4": 0.05, "B2GP-PLYP-D3(BJ)": 0.19}, "agreement": "They leave its sign open, as one is within 0.05 eV of zero, and span 0.14 eV (175% of ωB97M-V's).", "of_which_eV": {"spin–orbit": 0.0}}, "adiabatic_electron_affinity": {"eV": {"ωB97M-V": 0.2, "PBE0-D3(BJ)": 0.11, "r²SCAN-D4": 0.08, "B2GP-PLYP-D3(BJ)": 0.23}, "agreement": "They agree on its sign, and span 0.15 eV (75% of ωB97M-V's).", "of_which_eV": {"zero-point": 0.07, "spin–orbit": -0.01}}, "anion's_vertical_detachment_energy": {"eV": {"ωB97M-V": 0.39, "PBE0-D3(BJ)": 0.31, "r²SCAN-D4": 0.28, "B2GP-PLYP-D3(BJ)": 0.42}, "agreement": "They agree on its sign, and span 0.14 eV (36% of ωB97M-V's).", "of_which_eV": {"spin–orbit": 0.0}}, "the_ion's_relaxation_from_the_neutral's_structure_in_ωB97M-V_eV": -0.06, "the_extra_electron's_orbital_in_the_relaxed_anion_in_ωB97M-V": {"percent_on": {"Hf 5d": 44, "Hf 6s": 42, "beyond the free atoms' filled and partly filled shells": 8}, "rms_radius_Å": 2.4, "without_that_electron_it_is_a": "doublet"}}, "breaking": {"a_threshold_is": "The least energy that an electron has to bring, for two parts at rest in their lowest forms. An ion can appear later than that, since no barrier or rate of breaking is calculated, and attachment happens only at the molecule's resonances, which aren't calculated either. A negative threshold means that the step gives out energy. To break a bond into neutrals or an ion pair, an electron usually has to excite the molecule first, which can take several eV more than the energy given. Only the breaks that are listed were calculated, and another, such as one within a ligand or the loss of H2 or HX, may need less.", "breaks": [{"parts": [{"species": "Hf(NMe2)(OiPr)", "name": "(dimethylamido)(isopropoxo)hafnium", "spins": {"Hf(NMe2)(OiPr)": "singlet", "Hf(NMe2)(OiPr)⁺": "doublet", "Hf(NMe2)(OiPr)⁻": "doublet"}, "in_ωB97M-V_eV": {"adiabatic ionisation energy": 5.93, "adiabatic electron affinity": 0.03}}, {"species": "NMe2", "name": "dimethylaminyl radical", "spins": {"NMe2": "doublet", "NMe2⁺": "singlet", "NMe2⁻": "singlet"}, "in_ωB97M-V_eV": {"adiabatic ionisation energy, to NMe2⁺ (rearranged)": 5.76, "adiabatic electron affinity": 0.47}, "notes": ["NMe2⁺ has 1 stretched or broken C–H bond (1.97 Å) and 1 new N–H contact at a bonding distance (1.02 Å).", "In the search's def2-SVP, the lowest form with the neutral's bonds is a triplet 3.2 eV higher, which may not be a minimum."]}], "thresholds": [{"bond dissociation energy at 0 K": "Hf(NMe2)2(OiPr) → Hf(NMe2)(OiPr) + NMe2", "eV": {"ωB97M-V": 3.64, "PBE0-D3(BJ)": 3.75, "r²SCAN-D4": 3.96, "B2GP-PLYP-D3(BJ)": 3.75}, "agreement": "They agree on its sign, and span 0.32 eV (9% of ωB97M-V's).", "of_which_eV": {"zero-point": -0.09, "spin–orbit": 0.03}}, {"dissociative ionisation": "e⁻ + Hf(NMe2)2(OiPr) → Hf(NMe2)(OiPr)⁺ + NMe2 + 2 e⁻", "eV": {"ωB97M-V": 9.56, "PBE0-D3(BJ)": 9.39, "r²SCAN-D4": 9.37, "B2GP-PLYP-D3(BJ)": 9.5}, "agreement": "They agree on its sign, and span 0.19 eV (2% of ωB97M-V's).", "of_which_eV": {"zero-point": -0.05, "spin–orbit": 0.0}, "dissociation_energy_of_Hf(NMe2)2(OiPr)⁺_into_these_in_ωB97M-V_eV": 4.18}, {"dissociative ionisation": "e⁻ + Hf(NMe2)2(OiPr) → Hf(NMe2)(OiPr) + NMe2⁺ (rearranged) + 2 e⁻", "eV": {"ωB97M-V": 9.39, "PBE0-D3(BJ)": 9.64, "r²SCAN-D4": 9.95, "B2GP-PLYP-D3(BJ)": 9.48}, "agreement": "They agree on its sign, and span 0.56 eV (6% of ωB97M-V's).", "of_which_eV": {"zero-point": 0.06, "spin–orbit": 0.03}, "dissociation_energy_of_Hf(NMe2)2(OiPr)⁺_into_these_in_ωB97M-V_eV": 4.01}, {"dissociative attachment": "e⁻ + Hf(NMe2)2(OiPr) → Hf(NMe2)(OiPr)⁻ + NMe2", "eV": {"ωB97M-V": 3.61, "PBE0-D3(BJ)": 3.57, "r²SCAN-D4": 3.59, "B2GP-PLYP-D3(BJ)": 3.73}, "agreement": "They agree on its sign, and span 0.16 eV (4% of ωB97M-V's).", "of_which_eV": {"zero-point": -0.16, "spin–orbit": -0.05}, "dissociation_energy_of_Hf(NMe2)2(OiPr)⁻_into_these_in_ωB97M-V_eV": 3.81}, {"dissociative attachment": "e⁻ + Hf(NMe2)2(OiPr) → Hf(NMe2)(OiPr) + NMe2⁻", "eV": {"ωB97M-V": 3.17, "PBE0-D3(BJ)": 3.35, "r²SCAN-D4": 3.56, "B2GP-PLYP-D3(BJ)": 3.29}, "agreement": "They agree on its sign, and span 0.39 eV (12% of ωB97M-V's).", "of_which_eV": {"zero-point": -0.16, "spin–orbit": 0.03}, "dissociation_energy_of_Hf(NMe2)2(OiPr)⁻_into_these_in_ωB97M-V_eV": 3.36}, {"ion pair": "e⁻ + Hf(NMe2)2(OiPr) → Hf(NMe2)(OiPr)⁺ + NMe2⁻ + e⁻", "eV": {"ωB97M-V": 9.1, "PBE0-D3(BJ)": 8.99, "r²SCAN-D4": 8.97, "B2GP-PLYP-D3(BJ)": 9.04}, "agreement": "They agree on its sign, and span 0.13 eV (1% of ωB97M-V's).", "of_which_eV": {"zero-point": -0.13, "spin–orbit": 0.0}}]}, {"parts": [{"species": "Hf(NMe2)2", "name": "bis(dimethylamido)hafnium", "spins": {"Hf(NMe2)2": "singlet", "Hf(NMe2)2⁺": "doublet", "Hf(NMe2)2⁻": "doublet"}, "in_ωB97M-V_eV": {"adiabatic ionisation energy": 5.87, "adiabatic electron affinity": -0.09}}, {"species": "OiPr", "name": "isopropoxyl radical", "spins": {"OiPr": "doublet", "OiPr⁺": "singlet", "OiPr⁻": "singlet"}, "in_ωB97M-V_eV": {"adiabatic ionisation energy, to OiPr⁺ (rearranged)": 5.56, "adiabatic electron affinity": 1.72}, "notes": ["OiPr⁺ has 1 stretched or broken C–H bond (1.89 Å) and 1 new O–H contact at a bonding distance (0.98 Å).", "In the search's def2-SVP, the lowest form with the neutral's bonds is a triplet 4.2 eV higher, which may not be a minimum."]}], "thresholds": [{"bond dissociation energy at 0 K": "Hf(NMe2)2(OiPr) → Hf(NMe2)2 + OiPr", "eV": {"ωB97M-V": 4.94, "PBE0-D3(BJ)": 5.01, "r²SCAN-D4": 5.24, "B2GP-PLYP-D3(BJ)": 5.12}, "agreement": "They agree on its sign, and span 0.30 eV (6% of ωB97M-V's).", "of_which_eV": {"zero-point": -0.08, "spin–orbit": 0.03}}, {"dissociative ionisation": "e⁻ + Hf(NMe2)2(OiPr) → Hf(NMe2)2⁺ + OiPr + 2 e⁻", "eV": {"ωB97M-V": 10.82, "PBE0-D3(BJ)": 10.62, "r²SCAN-D4": 10.68, "B2GP-PLYP-D3(BJ)": 10.84}, "agreement": "They agree on its sign, and span 0.22 eV (2% of ωB97M-V's).", "of_which_eV": {"zero-point": -0.06, "spin–orbit": 0.01}, "dissociation_energy_of_Hf(NMe2)2(OiPr)⁺_into_these_in_ωB97M-V_eV": 5.44}, {"dissociative ionisation": "e⁻ + Hf(NMe2)2(OiPr) → Hf(NMe2)2 + OiPr⁺ (rearranged) + 2 e⁻", "eV": {"ωB97M-V": 10.51, "PBE0-D3(BJ)": 10.66, "r²SCAN-D4": 10.92, "B2GP-PLYP-D3(BJ)": 10.71}, "agreement": "They agree on its sign, and span 0.41 eV (4% of ωB97M-V's).", "of_which_eV": {"zero-point": -0.03, "spin–orbit": 0.03}, "dissociation_energy_of_Hf(NMe2)2(OiPr)⁺_into_these_in_ωB97M-V_eV": 5.13}, {"dissociative attachment": "e⁻ + Hf(NMe2)2(OiPr) → Hf(NMe2)2⁻ + OiPr", "eV": {"ωB97M-V": 5.03, "PBE0-D3(BJ)": 4.92, "r²SCAN-D4": 4.99, "B2GP-PLYP-D3(BJ)": 5.18}, "agreement": "They agree on its sign, and span 0.26 eV (5% of ωB97M-V's).", "of_which_eV": {"zero-point": -0.13, "spin–orbit": -0.03}, "dissociation_energy_of_Hf(NMe2)2(OiPr)⁻_into_these_in_ωB97M-V_eV": 5.23}, {"dissociative attachment": "e⁻ + Hf(NMe2)2(OiPr) → Hf(NMe2)2 + OiPr⁻", "eV": {"ωB97M-V": 3.22, "PBE0-D3(BJ)": 3.38, "r²SCAN-D4": 3.57, "B2GP-PLYP-D3(BJ)": 3.34}, "agreement": "They agree on its sign, and span 0.35 eV (11% of ωB97M-V's).", "of_which_eV": {"zero-point": -0.13, "spin–orbit": 0.03}, "dissociation_energy_of_Hf(NMe2)2(OiPr)⁻_into_these_in_ωB97M-V_eV": 3.42}, {"ion pair": "e⁻ + Hf(NMe2)2(OiPr) → Hf(NMe2)2⁺ + OiPr⁻ + e⁻", "eV": {"ωB97M-V": 9.09, "PBE0-D3(BJ)": 8.99, "r²SCAN-D4": 9.01, "B2GP-PLYP-D3(BJ)": 9.06}, "agreement": "They agree on its sign, and span 0.10 eV (1% of ωB97M-V's).", "of_which_eV": {"zero-point": -0.11, "spin–orbit": 0.01}}]}], "notes": ["In ωB97M-V the lowest dissociative ionisation here is e⁻ + Hf(NMe2)2(OiPr) → Hf(NMe2)(OiPr) + NMe2⁺ (rearranged) + 2 e⁻, at 9.39 eV. Another is lower in PBE0-D3(BJ) and r²SCAN-D4.", "Of the thresholds given, the lowest whose ion keeps its own bonds is e⁻ + Hf(NMe2)2(OiPr) → Hf(NMe2)(OiPr)⁺ + NMe2 + 2 e⁻, at 9.56 eV.", "In ωB97M-V the lowest dissociative attachment here is e⁻ + Hf(NMe2)2(OiPr) → Hf(NMe2)(OiPr) + NMe2⁻, at 3.17 eV. It's the lowest in the other methods too."]}, "structures": [{"species": "Hf(NMe2)2(OiPr)", "spin": "doublet", "⟨S²⟩_in_ωB97M-V": 0.75, "in_ωB97X-D3(BJ)": {"parts": [{"part": "Hf", "count": 1, "Hirshfeld_charge_e": 0.55, "Hirshfeld_spin": 0.93}, {"part": "NMe2", "count": 2, "distances_Å": {"Hf–N": 2.041}, "Hirshfeld_charge_e": -0.17, "Hirshfeld_spin": 0.02}, {"part": "OiPr", "count": 1, "distances_Å": {"Hf–O": 1.931}, "Hirshfeld_charge_e": -0.21, "Hirshfeld_spin": 0.02}], "angles_degrees": {"N–Hf–N": [123], "N–Hf–O": [117, 120]}, "zero_point_energy_eV": 7.115, "atoms_Å": "Hf 0.000 0.000 0.000; C -0.286 0.277 3.020; N -0.121 -0.664 1.926; C -0.067 -2.037 2.384; H -0.327 1.311 2.640; H 0.553 0.220 3.741; H -1.222 0.092 3.584; H -0.992 -2.328 2.920; H 0.783 -2.209 3.072; H 0.051 -2.730 1.535; C 0.425 -2.701 -1.599; N 0.212 -1.269 -1.588; C 0.159 -0.711 -2.928; H -0.391 -3.235 -2.124; H 0.473 -3.099 -0.572; H 1.375 -2.971 -2.100; H 1.100 -0.885 -3.486; H -0.667 -1.146 -3.524; H -0.004 0.380 -2.891; C -1.578 3.797 0.026; C -0.332 3.246 -0.662; C -0.411 3.361 -2.181; O -0.140 1.904 -0.290; H -1.720 4.864 -0.209; H -1.493 3.689 1.118; H -2.470 3.242 -0.307; H 0.546 3.821 -0.311; H -1.278 2.794 -2.560; H -0.522 4.412 -2.494; H 0.501 2.957 -2.646"}}, {"species": "Hf(NMe2)2(OiPr)⁺", "spin": "singlet", "spins_relaxed": ["singlet", "triplet"], "starts_relaxed": {"by the learned potential": 64, "by DFT": 6}, "in_ωB97X-D3(BJ)": {"parts": [{"part": "Hf", "count": 1, "Hirshfeld_charge_e": 1.01}, {"part": "NMe2", "count": 1, "distances_Å": {"Hf–N": 1.97}, "Hirshfeld_charge_e": 0.05}, {"part": "NMe2", "count": 1, "distances_Å": {"Hf–N": 1.991}, "Hirshfeld_charge_e": 0.0}, {"part": "OiPr", "count": 1, "distances_Å": {"Hf–O": 1.878}, "Hirshfeld_charge_e": -0.06}], "angles_degrees": {"N–Hf–N": [112], "N–Hf–O": [110, 114]}, "zero_point_energy_eV": 7.185, "atoms_Å": "Hf 0.000 0.000 0.000; C -1.477 0.054 2.824; N -0.693 -0.554 1.758; C -0.356 -1.960 1.979; H -1.689 1.104 2.581; H -0.930 0.019 3.781; H -2.436 -0.476 2.955; H -1.252 -2.600 2.035; H 0.234 -2.092 2.901; H 0.264 -2.351 1.141; C -1.225 -2.547 -1.505; N -0.527 -1.270 -1.439; C -0.286 -0.690 -2.764; H -2.195 -2.435 -2.020; H -1.419 -2.937 -0.496; H -0.628 -3.293 -2.058; H 0.355 -1.347 -3.374; H -1.228 -0.511 -3.309; H 0.229 0.287 -2.680; C -2.362 3.241 -0.016; C -1.079 3.007 -0.798; C -1.294 2.935 -2.302; O -0.481 1.783 -0.339; H -2.818 4.199 -0.311; H -2.161 3.278 1.065; H -3.090 2.438 -0.218; H -0.353 3.803 -0.564; H -1.997 2.125 -2.555; H -1.719 3.882 -2.669; H -0.344 2.766 -2.832"}}, {"species": "Hf(NMe2)2(OiPr)⁻", "spin": "singlet", "spins_relaxed": ["singlet", "triplet"], "starts_relaxed": {"by the learned potential": 64, "by DFT": 6}, "in_ωB97X-D3(BJ)": {"parts": [{"part": "Hf", "count": 1, "Hirshfeld_charge_e": 0.19}, {"part": "NMe2", "count": 1, "distances_Å": {"Hf–N": 2.088}, "Hirshfeld_charge_e": -0.42}, {"part": "NMe2", "count": 1, "distances_Å": {"Hf–N": 2.078}, "Hirshfeld_charge_e": -0.36}, {"part": "OiPr", "count": 1, "distances_Å": {"Hf–O": 1.963}, "Hirshfeld_charge_e": -0.41}], "angles_degrees": {"N–Hf–N": [107], "N–Hf–O": [112, 141]}, "zero_point_energy_eV": 7.049, "atoms_Å": "Hf 0.000 0.000 0.000; C -1.847 1.957 1.281; N -1.780 0.554 0.940; C -2.992 -0.145 1.266; H -2.690 2.481 0.780; H -1.965 2.119 2.378; H -0.923 2.477 0.965; H -2.905 -1.208 0.988; H -3.222 -0.107 2.355; H -3.879 0.274 0.736; C 2.900 0.864 0.641; N 1.548 0.793 1.137; C 1.432 1.273 2.490; H 3.606 0.256 1.252; H 2.949 0.489 -0.396; H 3.294 1.904 0.630; H 2.101 0.725 3.190; H 1.690 2.353 2.580; H 0.401 1.141 2.859; C 1.618 -3.406 -1.708; C 0.806 -2.253 -2.304; C 1.449 -1.713 -3.584; O 0.670 -1.232 -1.373; H 1.134 -3.766 -0.787; H 2.630 -3.055 -1.443; H 1.709 -4.245 -2.421; H -0.199 -2.646 -2.568; H 0.850 -0.878 -3.979; H 2.460 -1.330 -3.364; H 1.528 -2.499 -4.357"}}], "run_times": ["ωB97X-D3(BJ) relaxations of a neutral species, with its vibrations, and its single points in four functionals and with spin–orbit coupling, and its ions at that structure, its Hartree–Fock orbitals and its dipole in small fields, in PySCF (30 atoms): 3,269 s on 16 vCPUs (AMD EPYC).", "search over the ions' shapes, conformers and spins, with the learned potential OrbMol-v2, 5 runs (9 to 30 atoms): 78 to 379 s each on 4 vCPUs (AMD EPYC).", "ωB97X-D3(BJ) relaxations of a cation, with its vibrations, and its single points in four functionals and with spin–orbit coupling, in PySCF (30 atoms): 2,362 s on 16 vCPUs (AMD EPYC).", "ωB97X-D3(BJ) relaxations of an anion, with its vibrations, and its single points in four functionals and with spin–orbit coupling, in PySCF (30 atoms): 4,727 s on 16 vCPUs (Intel Xeon).", "search over shapes, conformers and spins, with the learned potential OrbMol-v2 (21 atoms): 66 s on 4 vCPUs (Intel Xeon).", "ωB97X-D3(BJ) relaxations of a neutral species, with its vibrations, and its single points in four functionals and with spin–orbit coupling, and its ions at that structure, its Hartree–Fock orbitals and its dipole in small fields, in PySCF, 2 runs (19 to 21 atoms): 1,070 to 2,046 s each on 8 vCPUs (AMD EPYC, Intel Xeon).", "ωB97X-D3(BJ) relaxations of a cation, with its vibrations, and its single points in four functionals and with spin–orbit coupling, in PySCF, 2 runs (19 to 21 atoms): 1,532 to 1,799 s each on 8 vCPUs (AMD EPYC).", "ωB97X-D3(BJ) relaxations of an anion, with its vibrations, and its single points in four functionals and with spin–orbit coupling, in PySCF, 2 runs (19 to 21 atoms): 2,357 to 3,406 s each on 8 vCPUs (AMD EPYC).", "ωB97X-D3(BJ) relaxations of a neutral species, with its vibrations, and its single points in four functionals and with spin–orbit coupling, and its ions at that structure, its Hartree–Fock orbitals and its dipole in small fields, in PySCF, 2 runs (9 to 11 atoms): 333 to 657 s each on 4 vCPUs (AMD EPYC).", "ωB97X-D3(BJ) relaxations of a cation, with its vibrations, and its single points in four functionals and with spin–orbit coupling, in PySCF, 2 runs (9 to 11 atoms): 185 to 291 s each on 4 vCPUs (AMD EPYC, Intel Xeon).", "ωB97X-D3(BJ) relaxations of an anion, with its vibrations, and its single points in four functionals and with spin–orbit coupling, in PySCF, 2 runs (9 to 11 atoms): 236 to 451 s each on 4 vCPUs (AMD EPYC)."]}